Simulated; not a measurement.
{"formula": "Cr4AlB6", "space_group": "Cmmm", "property": "vacancy", "of": {"defect": "Cr vacancy", "site": ["Cr", "4i", 0, 0.3123, 0], "charge": 0}, "method": {"name": "r²SCAN supercell, relaxed in a fixed cell", "program": "dft", "known_error": "In 25 pure metals the vacancy's energy was 0.3 eV from the measured one on average and up to 1.1 eV off; no alloy or metallic compound was checked, and of magnetic compounds only two oxides, whose O vacancies were 0.3 and 0.9 eV too high."}, "notes": ["It is in a ferrimagnetic supercell of 110 atoms that repeats every 9.3 Å.", "In the compound the chemical potential of Cr is at most its element's, and wherever it is lower, the vacancy costs less by as much.", "An element's sites are numbered in the order in which the structure lists them.", "The remaining notes are on the crystal's structure and ground state.", "r²SCAN can give a metal moments that are too large, or that the real one lacks, and can choose the wrong order."], "values": {"formation_energy_with_its_atom_put_in_its_element_eV": 1.71, "the_same_with_no_atom_moved_eV": 1.94, "element_as": "antiferromagnetic bcc Cr (space group Im-3m)", "change_of_net_moment_muB": -4.7}, "structure": {"cell": {"a": 2.949, "b": 21.139, "c": 2.996}, "sites": [["Cr", "4i", 0, 0.0764, 0], ["Cr", "4i", 0, 0.3123, 0], ["Al", "2c", 0.5, 0, 0.5], ["B", "4j", 0, 0.1484, 0.5], ["B", "4j", 0, 0.2298, 0.5], ["B", "4j", 0, 0.3951, 0.5]], "relaxed_in": "r²SCAN", "starting_structure": "a calculated one from the Materials Cloud three-dimensional crystals database, as copied in the data set Massive Atomic Diversity"}, "ground_state": {"method": "r²SCAN", "program": "dft", "energy_above_hull_meV_per_atom": 0, "magnetic_order": "ferrimagnetic"}, "notes_on_the_results": {"notes": ["Of the sites that DFT relaxed, the cheapest is Cr2.", "Relaxing moves the nearest atoms: 12 B by 0.03 Å inwards on average.", "A learned potential (PET-OMat) gave DFT its first guesses, and found no other low minimum by pushing the atoms around this vacancy. Also relaxed: Cr1, 0.36 eV higher (its largest move is B's 0.07 Å). That comparison is only on the relaxation's coarser k-points."]}, "run_times": {"this_property": ["The learned potential PET-OMat, relaxations of a supercell with a vacancy (109 atoms, 2 defect positions): 53 s on 16 vCPUs (Intel Xeon).", "r²SCAN relaxation in a fixed cell, 3 runs (16 k-points, spin-polarised): from 2.1 min (110 atoms, 4 steps) to 3.5 min (109 atoms, 5 steps) on 16 vCPUs (AMD EPYC), summing to 8.3 min.", "r²SCAN single point, 4 runs (spin-polarised): from 38 s (11 atoms, 1,680 k-points) to 15 min (109 atoms, 168 k-points) on 16 vCPUs (AMD EPYC), summing to 19 min.", "r²SCAN single point (11 atoms, 160 k-points, spin-polarised): 24 s on 4 vCPUs (AMD EPYC).", "Together these used 7.7 vCPU-hours.", "Its runs, timed or not, include those on the perfect crystal, but not any shared ones behind its element's energy."]}}